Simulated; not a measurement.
{"formula": "Co3O2F4", "space_group": "P2_1/c", "property": "lattice thermal conductivity", "of": {"temperature_K": 600}, "method": {"name": "the phonons' Boltzmann equation with three-phonon, four-phonon and isotope scattering but none by spins, and wave-like tunnelling between branches, on forces from r²SCAN+U", "program": "The DFT code, phono3py 4.13 and FourPhonon 1.3, with our own scripts for the force constants", "known_error": "In our test of r²SCAN near 300 K on 7 crystals with such strongly damped phonons, it was typically a factor of 1.4 from the measured value, and mostly too low. None of those was a metal or a magnet, or held hydrogen."}, "notes": ["The crystal is taken as perfectly ordered, and any mixing of its elements on one kind of site, as in a solid solution, would usually lower the conductivity, and greatly if their masses differ widely.", "The conductivity is a mean over directions, for the perfect lattice as it is at 0 K, whether or not that survives to this temperature.", "The force constants were fitted to the forces in 78 randomly displaced supercells, with Born charges found by perturbation theory with PBEsol+U, on the crystal as relaxed in that, with a U of 3.32 eV on Co.", "The forces are those of the antiferromagnetic state that was calculated, at 0 K. Heat that the spins carry is left out, and so is their scattering of phonons. That scattering would lower the lattice's part, above all where the spins are disordered. In our test at 300 K, MnF₂, MnO and MnTe, and NiO and Fe₂O₃ with a U, came out at 0.7 to 1.4 times their measured conductivities, but Cr₂O₃ at 3.4 times.", "The strongest bonds set the cubic forces' share, which says little of a loosely held atom.", "The carriers' medians are weighted by the heat that each mode carries, and that of the free path needn't be the product of the other two. These medians follow whichever modes still carry the heat, so more scattering can raise them.", "Branches are counted from the lowest at each wavevector.", "The phonons' mesh has 405 wavevectors, and a listed mode's share of the heat is that of all its equivalent wavevectors together. The modes nearest Γ also stand for the longer waves that the mesh misses, so their shares, and those of the lowest frequencies, depend on the mesh.", "Tunnelling between branches is in the conductivity, and is left out of the shares of the heat and of the medians.", "An element's sites are numbered in the order in which the structure lists them.", "The heat capacity and the diffusivity too are the vibrations' alone.", "Wavevectors q are in the reciprocal axes of the conventional cell.", "The remaining notes are on the crystal's structure and ground state.", "In our tests on five chlorides and bromides, the gap in r²SCAN with a U was up to 1.5 eV too narrow. We have tested no fluoride, whose gap may be several eV too narrow.", "r²SCAN+U can choose the wrong magnetic order, or give one to a crystal that really has none."], "caution": "Some of these results are doubtful; see the notes after them.", "structure": {"cell": {"a": 4.547, "b": 4.616, "c": 10.301, "beta": 115.88}, "sites": [["Co", "2a", 0, 0, 0], ["Co", "4e", 0.2872, 0.0374, 0.3265], ["O", "4e", 0.033, 0.1831, 0.8336], ["F", "4e", 0.3029, 0.6865, -0.0004], ["F", "4e", 0.3832, 0.2262, 0.1692]], "relaxed_in": "r²SCAN+U (U = 2.3 eV on Co)", "starting_structure": "a calculated one from the Materials Project"}, "values": {"conductivity_W_per_m_K": 3.7, "conductivity_by_axis_W_per_m_K": {"a": 3.1, "b": 3.3, "c": 4.6}, "principal_conductivities_W_per_m_K": [3.1, 3.3, 4.7], "isotopically_pure_conductivity_W_per_m_K": 3.7, "conductivity_in_100_nm_grains_W_per_m_K": 3.3, "conductivity_by_axis_within_one_100_nm_grain_W_per_m_K": {"a": 2.8, "b": 2.9, "c": 4.0}, "frequency_below_which_heat_is_carried_in_100_nm_grains_cm-1": {"50%": 97, "90%": 234}, "percent_of_heat_by_the_lowest_three_branches_in_100_nm_grains": 58, "lattice_thermal_diffusivity_mm2_per_s": 1.0, "isochoric_heat_capacity_MJ_per_m3_K": 3.62, "heat_carriers": {"median_free_path_nm": 7.3, "median_speed_km_per_s": 3.1, "median_lifetime_ps": 2.2, "percent_of_heat_capacity_that_carries_half_the_heat": 1.5}, "frequency_below_which_heat_is_carried_cm-1": {"50%": 88, "90%": 221}, "percent_of_heat_by_frequency_cm-1": {"0 to 50": 20, "50 to 100": 38, "100 to 150": 20, "150 to 200": 9, "200 to 250": 6, "250 to 300": 3, "over 300": 4}, "percent_of_heat_by_branch": {"1": 28, "2": 17, "3": 18, "4": 4, "5": 4, "6": 3, "7 to 54": 26}, "modes_that_carry_the_most_heat": [{"branch": 3, "at": "q = (0, 0, 1/5)", "equivalent_wavevectors": 2, "frequency_cm-1": 50, "speed_km_per_s": 6.9, "lifetime_ps": 12, "percent_of_heat": 3.1}, {"branch": 3, "at": "q = (0, 1/9, 1/5)", "equivalent_wavevectors": 4, "frequency_cm-1": 72, "speed_km_per_s": 6.6, "lifetime_ps": 4.6, "percent_of_heat": 2.2}, {"branch": 2, "at": "q = (0, 0, 1/5)", "equivalent_wavevectors": 2, "frequency_cm-1": 27, "speed_km_per_s": 3.7, "lifetime_ps": 23, "percent_of_heat": 1.8}, {"branch": 1, "at": "q = (0, 1/9, 0)", "equivalent_wavevectors": 2, "frequency_cm-1": 29, "speed_km_per_s": 3.5, "lifetime_ps": 20, "percent_of_heat": 1.8}, {"branch": 3, "at": "q = (1/9, 0, −1/5)", "equivalent_wavevectors": 2, "frequency_cm-1": 54, "speed_km_per_s": 6.2, "lifetime_ps": 6.6, "percent_of_heat": 1.7}, {"branch": 1, "at": "q = (0, 0, 1/5)", "equivalent_wavevectors": 2, "frequency_cm-1": 25, "speed_km_per_s": 3.5, "lifetime_ps": 24, "percent_of_heat": 1.6}, {"branch": 1, "at": "q = (1/9, 1/9, −1/5)", "equivalent_wavevectors": 4, "frequency_cm-1": 29, "speed_km_per_s": 2.7, "lifetime_ps": 19, "percent_of_heat": 1.6}, {"branch": 3, "at": "q = (0, 1/9, 0)", "equivalent_wavevectors": 2, "frequency_cm-1": 48, "speed_km_per_s": 5.8, "lifetime_ps": 6.3, "percent_of_heat": 1.5}], "heat_capacity_weighted_anharmonic_linewidth_percent_of_frequency": 4.5, "cubic_forces_at_classical_thermal_displacements_percent_of_harmonic": 27, "four_phonon_percent_of_heat_carrying_phonons_scattering": 12, "tunnelling_percent_of_conductivity": 21}, "ground_state": {"method": "r²SCAN+U", "program": "dft", "energy_above_hull_meV_per_atom": 76, "magnetic_order": "antiferromagnetic", "kind_of_order_is_decided_in_this_method": false}, "notes_on_the_results": {"notes": ["The direction of the lowest principal value lies 7° from a.", "The conductivity would be 12% higher without four-phonon scattering, and unchanged in the relaxation-time approximation.", "Our own correction for the longest sound waves, which phono3py's mesh samples poorly, gives 9% of the conductivity.", "The grains' walls are taken to scatter every phonon. The conductivity in grains includes 0.79 W/(m K) of tunnelling, which was calculated again with the walls' scattering added to the modes' widths. The values by axis within one grain include tunnelling.", "Tunnelling isn't calculated again for the mean values without four-phonon scattering and with one isotope of each element, but is held at 0.79 W/(m K).", "By the fitted force constants, the lowest optical mode at Γ is 93 cm⁻¹, with 78% of its kinetic energy on F (39% on F1 and 39% on F2) and 20% on O; and the lowest mode of the waves that double the cell, at q = (0, 0, 1/2), is 62 cm⁻¹, with 65% of its kinetic energy on Co (43% on Co2 and 22% on Co1), 23% on F (13% on F2 and 11% on F1) and 11% on O. A mode can be low because its atoms are heavy, so these shares needn't show which atom is held most loosely.", "At 600 K its phonons are strongly damped. Heat then also shifts their frequencies, which is left out, and can change the value by a third or more.", "A separate calculation of its harmonic spectrum, by frozen waves, found no imaginary mode at its own wavevectors."]}, "run_times": {"this_property": ["Drawing of randomly displaced supercells: 2 s on 4 vCPUs (Intel Xeon).", "r²SCAN+U single point, 82 runs (spin-polarised): from 31 s (54 atoms, 12 k-points) to 12 min (90 atoms, 3×3×3 k-mesh) on 16 vCPUs, summing to 2.5 h.", "PBEsol+U single point, 4 runs (18 atoms, spin-polarised): from 13 s (24 k-points, light settings) to 32 s (48 k-points) on 4 vCPUs (Intel Xeon), summing to 84 s.", "PBEsol+U single point (18 atoms, 196 k-points, spin-polarised): 14 s on 16 vCPUs (AMD EPYC).", "PBEsol+U search for the lowest filling of the orbitals, 2 runs (18 atoms, 18 k-points, spin-polarised, light settings): 20 s to 2.7 min each on 4 vCPUs (Intel Xeon).", "PBEsol+U relaxation (18 atoms, 48 k-points, spin-polarised, 6 steps): 17 s on 16 vCPUs (Intel Xeon).", "PBEsol+U single point with band energies, 3 runs (18 atoms, 196 k-points, spin-polarised): from 18 s (bands at 17 k-points) to 33 s (bands at 94 k-points) on 16 vCPUs (AMD EPYC), summing to 75 s.", "PBEsol+U DFPT permittivity and Born charges with their ground state (18 atoms, 120 k-points, further k-points of its own for the field's response, spin-polarised): 6.6 min on 16 vCPUs (AMD EPYC).", "phono3py and FourPhonon, phonon Boltzmann transport with three-phonon scattering and randomly sampled four-phonon processes, after a fit of force constants to given forces (18 atoms, 405 three-phonon q-points): 6.0 min on 16 vCPUs (AMD EPYC).", "Together these used 44 vCPU-hours."]}}